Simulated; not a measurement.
{"formula": "NiRh4", "space_group": "Immm", "property": "magnetocrystalline anisotropy and orbital moments", "method": {"name": "r²SCAN with spin–orbit coupling, in the projected form, by second variation, summed by tetrahedra", "program": "dft", "known_error": "On 20 ferromagnetic metals in our tests, given their measured structures and orders, it had the measured easy direction for 16 and the anisotropy constant within a factor of two for 10, but another order can reverse its sign. r²SCAN has no unique form for spins that can tilt. On 60 random magnets with small cells, in the DFT code but with smearing, older PAW data and coarser k-meshes, the spin–orbit part in its multicollinear form, which we trust less, differed from the projected form's by a median of 21%, and had the other sign for 6. In the projected form, second variation came within 10% of self-consistent runs for 56 of the 58 of those that had both."}, "notes": ["The anisotropy field is 2K/M, the magnetic hardness is √(K/μ₀M²), and the bound on the energy product is for a coercivity as large as that field.", "The anisotropy is for 0 K, and includes the dipolar energy. We haven't tested the orbital moments against measurements.", "An element's sites are numbered as they come in the structure.", "The remaining notes are on the crystal's structure and ground state.", "Another structure of this formula, one from Alexandria in space group I4/m, lies 5 meV per atom below the crystal.", "r²SCAN can give a metal moments that are too large, or that the real one lacks, and can choose the wrong order."], "values": {"anisotropy_constant_MJ_per_m3": 0.24, "anisotropy_energy_meV_per_magnetic_atom": 0.098, "easy_axis": "b", "hard_axis": "c", "direction_is_clear_of_the_k_point_error": true, "anisotropy_field_T": 1.9, "magnetic_hardness_parameter": 1.78, "bound_on_the_energy_product_kJ_per_m3": 19, "spin_magnetisation_T": 0.31, "orbital_moments_μB": {"spins along b": {"Ni": 0.065, "Rh1": 0.003, "Rh2": 0.03}, "spins along a": {"Ni": 0.053, "Rh1": 0.006, "Rh2": 0.025}}}, "structure": {"cell": {"a": 2.67, "b": 3.741, "c": 13.24}, "sites": [["Ni", "2a", 0, 0, 0], ["Rh", "4i", 0, 0, 0.1977], ["Rh", "4i", 0, 0, 0.4032]], "relaxed_in": "r²SCAN", "starting_structure": "a calculated one from the Alexandria database"}, "ground_state": {"method": "r²SCAN", "program": "dft", "energy_above_hull_meV_per_atom": 30, "magnetic_order": "ferromagnetic"}, "notes_on_the_results": {"notes": ["Spin–orbit coupling is added to the collinear state by second variation. In r²SCAN the spin moments within atomic spheres are Ni 0.88, Rh1 0.10, Rh2 0.36 μB. The magnetic atoms are taken to be those of Ni.", "The easiest direction is b. Spins along a cost 0.098 meV per magnetic atom more, and along c, the hardest, 0.124. The barrier between the first two is K = 0.237 MJ/m³, to within about 0.111 from the k-points and how they are summed.", "In meV per magnetic atom, the energy along a less that along b is made of +0.123 from spin–orbit coupling in second variation with smearing, −0.025 from removing the smearing and −0.001 from the dipolar fields between the atoms (without a sample's shape). Half the change in each element's spin–orbit energy is Ni −0.134, Rh +0.272. That splits what two elements cause together equally between them, and would add up to the first part if second order were exact.", "Orbital moments are means over a site's atoms, projected on orthogonalised (Löwdin) atomic orbitals, in second variation, and positive where parallel to the atom's spin.", "The dipolar part is summed over the spin density of the run without spin–orbit coupling. It leaves out each atom's field on itself, taking an atom to be all the points that lie nearest to it.", "In its projected form, r²SCAN sees the spin density only along the direction that is being tested, so a tilt of the spins away from that direction has no exchange field.", "The finest k-mesh has 18,225 points. The directions' energies are summed on it by tetrahedra, which have no smearing but converge more slowly with the k-mesh. The density, the spin and orbital moments and the elements' shares have a Gaussian smearing of 0.1 eV. The PAW data and the cutoff, of 528 eV, are the defaults of the DFT code."]}, "run_times": {"this_property": ["r²SCAN single point (5 atoms, 675 k-points, spin-polarised): 15 s on 4 vCPUs (Intel Xeon).", "NumPy and SciPy, dipolar sum over the spin density: 2 s on 4 vCPUs (Intel Xeon).", "r²SCAN single point with force-theorem magnetic anisotropy, continued from the converged state, 2 runs (5 atoms, 675 k-points, spin-polarised): 1.7 min (5,400-point k-mesh for the non-self-consistent bands) and 3.7 min (18,225-point k-mesh for the non-self-consistent bands) on 4 vCPUs (Intel Xeon).", "Together these used 22 vCPU-minutes."]}}